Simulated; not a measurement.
{"series": "The residual resistivity of TiSi (FeB type) with vacancies on sites of Ti", "what_changes": "their number", "about": "These values are gathered from the members' own records, and the series may have further members that aren't given here. A pair of members is compared in the methods that have both. The methods disagree on it if two put it in opposite orders, each by more than any stated margin, and it's otherwise too close to tell if one is within that margin. Signs are counted likewise. A percentage is null where the mean size is within the margin. Agreement between methods doesn't show that they're right.", "quantities": [{"quantity": "the residual resistivity, in µΩ·cm", "methods_and_checks": ["The Kubo–Greenwood formula on plane-wave DFT in VASP, with our own extrapolation from an added scattering rate η to none, in three random supercells of about 200 sites, with their atoms at rest after relaxations by a learned potential and then PBEsol. The cells' scatter leaves a value unsure by several per cent or more, in all the methods alike, so close members' order is unsure. We didn't calculate whether a crystal would hold so much disorder. We compared about 680 of our results with about 3 defects for each 100 sites, in PBEsol, with the dilute limit by another method and program, which they needn't match exactly. In hosts with ample carriers, about 530 defects with no spin gave a median of 0.99 times that limit, with four fifths between 0.78 and 1.22 times, and all between 0.3 and 2.5. Another 70 weak scatterers, whose limit is under 5 µΩ·cm, gave 0.8 to 2.3 times, and 34 that were run with spin 0.2 to 1.9. In semimetals and other hosts with few carriers, 46 gave 0.1 to 3.3 times. That leaves out the cases that we call unresolved and ten whose guests lay in another place, and no larger amount was compared. The functionals share these errors, so their spread is no bound on them. This method narrowly passed its lab check on crystals. r²SCAN (or PBEsol, for three with moments) was off by a factor of 1.32 on average, where our limit for passing is 1.35, against the measured residual resistivities of 21 crystals with 2 to 26% of vacancies or solutes. It gave 0.6 to 1.3 times the measured value, but 3.5 times for one nitride whose perfect crystal is unstable. It put in the right order all ten pairs that differ only in amount, and whose measured values differ by over 20%. None had interstitials or exchanged atoms, and none was of NiAl, TiN, Ru, Mo, Rh or Ir."], "members": [{"member": "3.1 for each 100 of all its sites, which is 6% of its Ti sites", "note": "The perfect crystal should give zero, but gives 36 µΩ·cm in r²SCAN, 36 µΩ·cm in PBEsol and 36 µΩ·cm in LDA, as the fit can take low transitions between a crystal's own bands for scattering. This value may be too high by about as much. The perfect crystal has few or slow carriers, which so few k-points sample poorly, so with few or weak defects the value may be off severalfold.", "r²SCAN": 149.0, "PBEsol": 148.0, "LDA": 149.0}, {"member": "6.2 for each 100 of all its sites, which is 12% of its Ti sites", "note": "The perfect crystal should give zero, but gives 36 µΩ·cm in r²SCAN, 36 µΩ·cm in PBEsol and 36 µΩ·cm in LDA, as the fit can take low transitions between a crystal's own bands for scattering. This value may be too high by about as much. The perfect crystal has few or slow carriers, which so few k-points sample poorly, so with few or weak defects the value may be off severalfold.", "r²SCAN": 182.0, "PBEsol": 180.0, "LDA": 181.0}, {"member": "12.0 for each 100 of all its sites, which is 24% of its Ti sites", "note": "The perfect crystal should give zero, but gives 36 µΩ·cm in r²SCAN, 36 µΩ·cm in PBEsol and 36 µΩ·cm in LDA, as the fit can take low transitions between a crystal's own bands for scattering. But these cells' spectrum in PBEsol is flat on average up to 0.3 eV, and each method's value is within 10% of what its lowest 0.05 eV gives with no fit, so the fit probably doesn't err so here. The perfect crystal has few or slow carriers, which so few k-points sample poorly, so with few or weak defects the value may be off severalfold.", "r²SCAN": 206.0, "PBEsol": 201.0, "LDA": 202.0}], "agreement": {"margin": 2.0, "all methods": {"on_each_member's_sign": {"agree": 3, "disagree": 0}, "on_each_pair's_order": {"agree": 3, "disagree": 0}}, "PBEsol against r²SCAN": {"on_each_member's_sign": {"agree": 3, "disagree": 0}, "on_each_pair's_order": {"agree": 3, "disagree": 0}, "mean_difference": -2.67, "mean_absolute_difference_as_percent_of_the_mean_size": 1.5, "mean_absolute_difference_in_changes_between_members_as_percent_of_their_mean_size": 7.0}, "LDA against r²SCAN": {"on_each_member's_sign": {"agree": 3, "disagree": 0}, "on_each_pair's_order": {"agree": 3, "disagree": 0}, "mean_difference": -1.67, "mean_absolute_difference_as_percent_of_the_mean_size": 0.9, "mean_absolute_difference_in_changes_between_members_as_percent_of_their_mean_size": 7.0}}}]}